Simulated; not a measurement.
{"formula": "SrMg3Sn2", "space_group": "C2/m", "property": "relaxed structure and formation energy", "method": {"name": "r²SCAN", "program": "dft", "known_error": "On alloys and other crystals with few anions or none in our tests, it missed measured formation enthalpies by 0.05 eV per atom and volumes by 1.5% on average. Its competing phases and elements may have used any of our builds. Put on one zero, their energies agreed within 0.13 meV per atom in nine of ten, but about one magnetic run in fifty ended in another state."}, "notes": ["A learned potential took the relaxation's first steps, and DFT finished it. No distortion of lower symmetry was looked for, except any that an order of spins or orbitals brings, so the crystal may be unstable against one.", "The values with spin–orbit coupling rest on a further run, with no atom moved. All the others leave it out.", "The hull is built from a list of measured and predicted phases of these elements, in the same method. Most of those were relaxed by a learned potential and then loosely by DFT, which in a few left the potential's cell as it was.", "The states at the Fermi level are averaged over about 0.1 eV.", "A label such as Mg1 counts that element's sites, in the structure's order.", "The formation energy is relative to fcc Sr (ferromagnetic in r²SCAN, unlike the real metal; the moments lower that metal by about 8 meV per Sr atom), hcp Mg and grey Sn.", "r²SCAN puts grey tin, the reference for Sn, about 0.1 eV per atom too far below white tin, the metal (against the real difference in Mehl et al., arXiv:2010.07168). So a metal's formation energy can be about 0.1 eV too high for each Sn atom, as our fit to measured intermetallics also finds, with a wide scatter. That changes its energy above the hull only where elemental Sn is a competing phase."], "values": {"formation_energy_eV_per_atom": -0.413, "energy_above_hull_meV_per_atom": 51, "cohesive_energy_eV_per_atom": 2.65, "band_gap_eV": 0.0, "states_at_fermi_level_per_eV_per_atom": 0.33, "unenhanced_sommerfeld_coefficient_mJ_per_K2_per_mol_of_atoms": 0.77, "density_g_per_cm3": 4.01, "volume_Å3_per_atom": 27.5, "magnetic_order": "none", "formation_energy_with_spin_orbit_eV_per_atom": -0.414, "band_gap_with_spin_orbit_eV": 0.0, "states_at_fermi_level_with_spin_orbit_per_eV_per_atom": 0.33, "dimensions_of_bonding": 3, "is_polar": false, "nearest_neighbours_Å": {"Mg–Sn": 2.83, "Sr–Sn": 3.49}, "neighbours": {"Sr": "7 Sn at 3.49 to 3.76 Å and 7 Mg at 3.86 to 4.03 Å", "Mg1": "3 Sn (2 at 2.86 and 1 at 2.96 Å), 7 Mg at 3.13 to 3.32 Å and 2 Sr at 3.86 and 3.99 Å", "Mg2": "4 Sn (1 at 2.91, 1 at 2.94 and 2 at 3.11 Å), 5 Mg (1 at 3.01, 2 at 3.17 and 2 at 3.26 Å) and 3 Sr (2 at 3.96 and 1 at 4.03 Å)", "Mg3": "3 Sn (1 at 2.83 and 2 at 3.00 Å), 6 Mg at 3.01 to 3.37 Å and 2 Sr at 3.88 Å", "Sn1": "6 Mg at 2.91 to 3.11 Å and 3 Sr (2 at 3.49 and 1 at 3.75 Å)", "Sn2": "4 Mg (1 at 2.83, 2 at 2.86 and 1 at 2.94 Å), 1 Sn at 2.91 Å and 4 Sr (2 at 3.52 and 2 at 3.76 Å)"}, "lowest_mixture_of_other_formulas": [{"formula": "Mg2Sn", "space_group": "Fm-3m", "share_of_atoms": 0.5, "formation_energy_eV_per_atom": -0.26, "structure_is_from": "the Materials Project"}, {"formula": "SrMgSn", "space_group": "Pnma", "share_of_atoms": 0.5, "formation_energy_eV_per_atom": -0.667, "structure_is_from": "the Materials Project"}], "energy_above_that_mixture_meV_per_atom": 51}, "structure": {"cell": {"a": 18.131, "b": 4.645, "c": 8.779, "beta": 116.81}, "sites": [["Sr", "4i", 0.1422, 0, 0.0571], ["Mg", "4i", 0.0468, 0, 0.3879], ["Mg", "4i", 0.3161, 0, 0.5473], ["Mg", "4i", 0.4058, 0, 0.3304], ["Sn", "4i", 0.2051, 0, 0.7046], ["Sn", "4i", 0.4863, 0, 0.8231]], "relaxed_in": "r²SCAN", "before_relaxation": {"source": "a calculated one from the Alexandria database", "space_group": "C2/m", "cell": {"a": 18.324, "b": 4.65, "c": 8.778, "beta": 116.9}, "sites": [["Sr", "4i", 0.142, 0, 0.0566], ["Mg", "4i", 0.048, 0, 0.3934], ["Mg", "4i", 0.3149, 0, 0.5452], ["Mg", "4i", 0.4055, 0, 0.3278], ["Sn", "4i", 0.2067, 0, 0.7105], ["Sn", "4i", 0.4851, 0, 0.8227]]}}, "notes_on_the_results": {"notes": ["Another structure of this formula, one from Alexandria in space group C2/m too but with its atoms arranged differently, lies 16 meV per atom below the crystal. That structure has a formation energy of −0.429 eV per atom and 27.1 Å³ per atom, and is listed with 18 atoms in its primitive cell. On its own mesh of k-points, that structure's gap is zero in r²SCAN.", "The relaxation ended with a net 0.22 μB in its cell of 12 atoms, which counts as only a trace, so the final run had no spin."]}, "run_times": {"relaxation_and_ground_state": ["The learned potential PET-MAD, first guess at the structure, which DFT may not use (12 atoms): 11 s on 4 vCPUs (AMD EPYC).", "r²SCAN single point, 2 runs (12 atoms): 22 s (36 k-points, spin-polarised) and 25 s (108 k-points, light settings) on 4 vCPUs (Intel Xeon).", "r²SCAN single point, 2 runs (12 atoms): 8 s (108 k-points, spin-polarised, light settings) and 11 s (288 k-points) on 16 vCPUs (AMD EPYC).", "r²SCAN relaxation (12 atoms, 135 k-points, spin-polarised, 5 steps): 27 s on 16 vCPUs (AMD EPYC).", "r²SCAN single point with band energies (12 atoms, 135 k-points, bands at 204 k-points): 12 s on 16 vCPUs (AMD EPYC).", "r²SCAN single point with density of states (12 atoms, 80 k-points, 640-point k-mesh for the density of states): 18 s on 16 vCPUs (AMD EPYC).", "r²SCAN+SOC single point with density of states (12 atoms, 80 k-points, 640-point k-mesh for the density of states): 53 s on 16 vCPUs (AMD EPYC).", "Together these used 38 vCPU-minutes."]}}